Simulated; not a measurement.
{"formula": "Li2PdI6", "space_group": "P-31m", "property": "Bader charges", "method": {"name": "r²SCAN+rVV10, with Bader's analysis of the density", "program": "our DFT code", "known_error": "In our tests on over 100 crystals, our DFT code's and VASP's mean charges of an element differed by 0.01 e in the median, and by about 0.3 e at most, in perchlorates, where our DFT code's match a calculation with all the electrons."}, "notes": ["A Bader charge is not an oxidation state: in a salt it's usually smaller, and in an alloy it also counts how the atoms share the space.", "Our own script averages the atoms' charges, and gives any maximum of the density on a bond between two like atoms of a non-metal or metalloid to those atoms.", "The values leave out spin–orbit coupling.", "The remaining notes are on the crystal's structure and ground state.", "With spin–orbit coupling a gap in r²SCAN+rVV10 is usually too narrow, so it needn't be nearer the real one than the gap without."], "caution": "The crystal's structure or ground state is in some doubt; see the notes after the results.", "structure": {"cell": {"a": 7.014, "c": 6.828}, "sites": [["Li", "2c", "1/3", "2/3", 0], ["Pd", "1a", 0, 0, 0], ["I", "6k", 0.3119, 0, 0.2336]], "relaxed_in": "r²SCAN+rVV10", "starting_structure": "a calculated one from the Alexandria database"}, "values": {"mean_charges_e": {"Li": 0.9, "Pd": 0.32, "I": -0.35}, "mean_basin_volumes_Å3": {"Li": 3.9, "Pd": 16.4, "I": 44.3}}, "ground_state": {"method": "r²SCAN+rVV10", "program": "our DFT code", "energy_above_hull_meV_per_atom": 19, "magnetic_order": "none"}, "notes_on_the_results": {"notes": ["The remaining notes are on the crystal's structure and ground state.", "In our tests on compounds of Rh, Ir, Pd, Pt or Au with oxygen or a halogen, so narrow a gap in r²SCAN+rVV10 was typically 45 to 65% narrower than HSE06's, which may itself be too wide."]}, "run_times": {"this_property": ["Our DFT code, r²SCAN+rVV10 single point with Bader charges (9 atoms, 150 k-points): 31 s on 4 vCPUs (Intel Xeon)."]}}